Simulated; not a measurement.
{"film": "amorphous InGaZnO₄ of low density (5.24 g/cm³)", "defect": "an oxygen vacancy", "method": "Plane-wave PAW DFT in VASP 6.6.1, with the potentials In_d, Ga_d_GW, Zn, O and H, at 450 eV, in a periodic amorphous cell of about 72 metal atoms, made self-consistent at the one k-point (¼, ¼, ¼). Each run begins with a rough one in PBEsol, which in a charged cell gives a BRMIX warning, as it starts from neutral atoms. Every run is a single point at a structure that r²SCAN relaxed in our DFT code, in a cell that a learned potential had quenched. A defect's structure is a minimum from a search about one site. It needn't be the lowest there, nor its charge the stable one. The cell has one defect for about 100 O, and a uniform background cancels any charge. Its O are matched to the perfect film's by the least movement, which also names any vacant site, and a distance from the defect is from the nearest of that site and its H. r²SCAN and LAK are meta-GGAs, and HSE06 is a screened hybrid. A shift is a core electron's binding energy, as XPS sees it, less its element's mean in the perfect cell. An initial-state shift has no hole, and is that of the depth of r²SCAN's 1s level, for the metals too. A shift with the hole comes from the cost in total energy of taking an electron from one atom's O 1s, In 3d, Ga 2p or Zn 2p shell and out of the cell, while the valence electrons relax, without spin, and the atoms and the other core electrons are held. That cost less the 1s level's depth is set against its mean over eight O, or two atoms of that metal, drawn at random from the perfect cell, and the difference is added to the initial-state shift. A defect's cell is aligned with the perfect one on the levels of the half of the atoms that lie furthest from the defect. The atoms described are any hydroxyl's O, the nearest metal to any H on metal and, where electrons are trapped, the nearby metal or pair of metals whose spheres gain most s electrons in r²SCAN. Beside an H, those must also match the metals that hold the electrons in our DFT code. If that leaves no O or no metal, the most changed one is added, which is that within 4 Å whose 1s level the defect moves most, up or down. In, Ga and Zn count as bonded to O within 2.65, 2.35 and 2.5 Å, and to H within 2.45, 2.2 and 2.25, and H to O within 1.3.", "film's_making": "The film is modelled by 8 cubic, periodic and stoichiometric cells of 168 atoms, with no surface and no hydrogen of their own. A learned potential cooled each from a melt, at 10 K/ps from 1,900 to 700 K, in a swollen box that it then released, which left it less dense, with wider voids. r²SCAN relaxed the cells to zero pressure, though a cube keeps a shear stress of about 1 GPa, and aged them: it put a vacancy (neutral, and +2) or a proton at each O, or a hydride beside each metal atom, relaxed, undid that and relaxed again, and kept any form that was over 0.04 eV lower with no O–O or metal–metal bond. A wider search can still find lower ones. A sputtered or ALD film isn't made so, and its structure may differ.", "known_errors": "An initial-state shift can have the wrong sign beside a defect: in our first 450 or so defects, r²SCAN's hole added 0.4 to 1.0 eV at a hydroxyl, and took 0.3 to 1.0 eV from a metal with trapped electrons, 0.2 ± 0.1 from a hydride's metal and 0.1 ± 0.2 from an O beside a vacancy. Beside a charged defect that was alone, with no free carriers, the shifts would be roughly 0.2 eV higher for each positive charge and lower for each negative one, which can be 100% of them, and that isn't added. The few drawn atoms leave the zero of the shifts with a hole unsure by about 0.04 eV, or 8% of a shift of 0.5 eV. In five defects' cells, a cutoff of 600 eV or four k-points moved r²SCAN's shifts by at most 0.01 eV, or 2% of their mean size. Between gases, such shifts were within about 5% of those of PySCF with all electrons, though each metal had only two or three gases. No larger cell was tried, and no second code has repeated a film.", "lab_check": "Against hydroxyls' measured O 1s shifts in eight crystalline hydroxides and oxyhydroxides, r²SCAN's were 14% (0.16 eV) off on average, mostly too small, which passes our bar of 25%. LAK's and HSE06's were 12% off. In amorphous InGaZnO₄, ZnGa₂O₄ and ZnAl₂O₄, seven separations of O 1s from a metal's line, less the same in that metal's own oxide, were 92% (0.23 eV) off in r²SCAN, which misses that bar, though the sources themselves scatter by 0.1 to 0.3 eV. The shifts of metal–metal bonds in GaSe and InSe had the right sign and were 33% too small, but are too few for a test. No shift at a vacancy or a hydride was checked.", "series": "XPS shifts: oxygen vacancies in amorphous InGaZnO₄ of low density (5.24 g/cm³)", "cell": {"name": "cell 3, site 144, from a later search", "atoms_with_no_defect": "In24 Ga24 Zn24 O96", "side_Å": 13.47, "film's_density_g/cm³": 5.24}, "charge": "0", "metals_about_the_vacant_site_in_the_perfect_film": "In2Zn2", "atoms_within_4_Å_of_the_defect_or_described_below,_by_their_numbers_in_this_cell,_xyz_in_Å": "the vacant site: 0.00 0.00 0.00; In 20: 0.27 -0.66 1.96; In 19: 2.02 -0.65 -0.18; Zn 59: 0.71 2.36 0.14; Zn 54: -1.74 1.01 -1.60; O 96: 0.19 1.70 2.07; O 119: -2.60 0.83 0.25; O 131: -0.81 2.51 -0.97; O 162: 2.42 1.46 -0.36; O 128: -2.54 -2.17 0.43; O 114: -1.34 -1.24 3.05; O 103: 2.82 -1.19 -1.99; O 147: 1.46 -2.39 2.34; Ga 41: -3.60 -0.67 0.68; O 164: 1.87 0.07 3.44; O 123: 3.70 -0.47 1.37; O 85: -2.57 0.19 -3.02", "about_this_form": ["The film doesn't go back once this defect is undone, so its changes include a lasting rearrangement."], "atoms": [{"line": "O 1s of atom 147", "is": "the most changed O within 4 Å", "neighbours_(and_how_many_O_each_metal_has)": "Ga at 1.87 Å (4 O), Ga at 1.91 Å (5 O), In at 2.14 Å (4 O)", "from_the_defect_Å": 3.65, "in_the_perfect_film": "Ga at 2.02 Å (5 O), Ga at 2.08 Å (4 O), In at 2.14 Å (4 O), In at 2.24 Å (5 O)", "moved_from_there_Å": 1.07, "initial-state_shift_in_r²SCAN_eV": -0.43, "of_which_the_change_from_the_perfect_film_eV": -1.55, "shift_with_the_hole_eV": {"r²SCAN": -0.52, "LAK": -0.52, "HSE06": -0.53}}, {"line": "In 3d of atom 19", "is": "a metal with a share of the trapped electrons", "neighbours": "O at 2.05, 2.16 and 2.30 Å; nearest metal In at 2.76 Å", "from_the_defect_Å": 2.13, "in_the_perfect_film": "O at 1.99, 2.11, 2.12 and 2.14 Å; nearest metal In at 3.11 Å", "moved_from_there_Å": 0.27, "s_electrons_gained_in_r²SCAN": 0.15, "initial-state_shift_in_r²SCAN_eV": 0.93, "of_which_the_change_from_the_perfect_film_eV": -0.19, "shift_with_the_hole_eV": {"r²SCAN": 0.43, "LAK": 0.43, "HSE06": 0.5}}, {"line": "In 3d of atom 20", "is": "a metal with a share of the trapped electrons", "neighbours": "O at 2.03, 2.14, 2.29 and 2.37 Å; nearest metal In at 2.76 Å", "from_the_defect_Å": 2.09, "in_the_perfect_film": "O at 2.02, 2.18, 2.20, 2.21 and 2.24 Å; nearest metal Ga at 3.07 Å", "moved_from_there_Å": 0.44, "s_electrons_gained_in_r²SCAN": 0.09, "initial-state_shift_in_r²SCAN_eV": 0.7, "of_which_the_change_from_the_perfect_film_eV": -0.41, "shift_with_the_hole_eV": {"r²SCAN": 0.26, "LAK": 0.23, "HSE06": 0.3}}], "other_atoms_within_4_Å": {"columns": "the atom (and its neighbours), its distance from the defect in Å, its initial-state shift in r²SCAN, and the change in that from the perfect film, in eV", "rows": ["Zn 59 (4 O, was 5 O) 2.47 0.28 -0.15", "Zn 54 (3 O) 2.57 0.67 -0.13", "O 96 (In2GaZn) 2.69 1.03 -0.12", "O 119 (Ga2Zn) 2.74 0.24 0.02", "O 131 (InZn2, was InGa2Zn) 2.81 -0.27 -0.24", "O 162 (In3Zn) 2.85 0.76 0.24", "O 128 (GaZn2) 3.37 0.02 -0.17", "O 114 (InZn3) 3.55 0.38 -0.41", "O 103 (InGaZn) 3.65 0.47 -0.17", "Ga 41 (4 O) 3.73 -0.24 -0.31", "O 164 (InGa2Zn) 3.91 0.29 -0.47", "O 123 (In2GaZn, was InGaZn) 3.97 0.40 0.23", "O 85 (GaZn2) 3.98 -0.11 0.01"]}, "initial-state_shifts_in_r²SCAN_of_the_cell's_95_O": {"mean_change_from_the_perfect_film_of_the_11_within_4_Å_eV": -0.24, "greatest_eV": {"here": 1.28, "at_the_same_sites_in_the_perfect_film": 1.15}, "number_over_+0.8_eV": {"here": 4, "at_the_same_sites_in_the_perfect_film": 3}}, "mean_seconds_for_one_hole_on_16_vCPUs,_with_the_last_two_starting_from_r²SCAN's_orbitals": {"the start in PBEsol": 295, "r²SCAN": 492, "LAK": 531, "HSE06": 2398}, "run_times": ["r²SCAN ground state, with core levels and field gradients, in VASP, 2 runs (167 to 168 atoms): 705 to 925 s each on 16 vCPUs (AMD EPYC, Intel Xeon).", "single points with a core hole in r²SCAN, then LAK, then HSE06, in VASP, 3 runs (167 atoms): 3,177 to 3,994 s each on 16 vCPUs (AMD EPYC, Intel Xeon).", "LAK ground state, with core levels and field gradients, in VASP (167 atoms): 775 s on 16 vCPUs (Intel Xeon).", "HSE06 ground state, with core levels and field gradients, in VASP (167 atoms): 2,631 s on 16 vCPUs (Intel Xeon)."]}